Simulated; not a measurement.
{"formula": "HfO2", "crystal": "monoclinic HfO2", "space_group": "P2_1/c", "property": "how much a point defect lowers the lattice thermal conductivity", "of": {"defect": "Na on Hf's site", "site": "4e (0.2237, 0.0417, 0.2922)", "charge": -3, "unpaired_electrons": 0, "guest's_distance_from_that_site_in_r²SCAN_Å": 0.06, "masses_amu": {"Na": 23.0, "Hf": 178.5}, "1e20_per_cm3_as_percent_of_the_atoms": 0.11}, "series": ["Defects on Hf's site in monoclinic HfO2, at a charge of −3, as scatterers of heat", "Na on Hf's site in monoclinic HfO2, at each charge, as a scatterer of heat", "Na on Hf's site in different crystals, at a charge of −3, as a scatterer of heat"], "method": {"programs": "VASP 6.6.1 for the forces, phono3py 4.13 for three-phonon scattering and the Boltzmann equation, FourPhonon 1.3 for four-phonon scattering, and our own scripts for the sum over the three lowest branches, isotope scattering (by Tamura's formula), relaxations, force constants and T-matrix", "steps": ["The defect's spin and starting structure were taken from a separate search of ours in VASP, among several structures. By that search's energies in r²SCAN, set against HSE06's band edges, this is its stable charge for Fermi levels from 1.65 to 5.68 eV above the valence-band top, in a gap of 5.68 eV.", "It was relaxed in r²SCAN in supercells of 72 and 144 sites, and from r²SCAN's structure in HSE06 and in PBEsol in 72, each at that method's own lattice constants, in a uniform background charge. Its distances and stretching constants are given for the large supercell in r²SCAN, and for the small one in the other two.", "In each of those, force constants were calculated for the guest and its first neighbours, and for any far-moved or spin-bearing atoms and their neighbours, by moves of ±0.02 Å, with symmetry used for equivalent atoms. In r²SCAN's small supercell that was done for the nearest 14 atoms, out to about the second neighbours, and every method takes the outer ones' part from there. HSE06 and PBEsol take the change from the small supercell to the large one from r²SCAN. Further out, to about 9 Å, the change in the force constants comes from the defect's strain and the pure crystal's third-order constants.", "Each phonon's rate of scattering is the T-matrix's, which holds to all orders for one defect in an endless crystal (after Mingo and others, 2010). It's averaged over the defect's orientations, multiplied by the concentration, and added to the phonon's other rates. A rate that is given for a frequency is a weighted mean over the phonons within about 12% of it, each scaled to it as the fourth power (or within about 20% and as the square, for the pure crystal's). So near a sharp resonance it can be far from the rate at that very frequency. Mass and bonds interfere, so their separate parts don't add up to the whole. A resonance here is a frequency at which one scattering channel's phase shift rises through an odd multiple of π/2, where that channel scatters as strongly as it can. It may be sharp or very broad, and is counted only if the shift goes on by at least 0.1π before it falls back. The shifts are found with the crystal's spectrum smoothed over about 0.2% of its highest frequency, so a resonance that needs a sharper feature of that spectrum, such as a flat band's edge, isn't counted. In 200 tests on coarser grids of frequencies and wavevectors, 96% gave the same result within 3%. In the others the lowest resonance moved by up to 60%, or was found on only one grid.", "The pure crystal was relaxed in each method, at 0 K and with no thermal expansion. HSE06's was relaxed in r²SCAN with the hybrid's change in the forces and stress added, as found in a supercell of 72 atoms.", "Its harmonic force constants come from moving each atom by ±0.02 Å, in r²SCAN in a supercell of 144 atoms. HSE06's and PBEsol's are those, plus the method's own difference from r²SCAN in 72 atoms. Each supercell has one k-point, away from Γ, and a cutoff of 420 eV. The dipoles' long-range part has VASP's Born charges in PBEsol, and the electronic permittivity in r²SCAN from our DFT code. It's multiplied by 1.03 in HSE06 and 0.92 in PBEsol, as fitted to their distant force constants.", "Its third- and fourth-order constants were fitted to the forces in small, randomly shaken supercells, in r²SCAN and in PBEsol. HSE06 has no fit of its own. It takes r²SCAN's, with the third order multiplied by 1.02, the ratio of the two methods' cubic forces in one shaken supercell.", "The conductivity is the lattice's alone, with three-phonon, four-phonon and natural isotope scattering, and is a mean over directions unless one is named. Relaxation times were summed over a mesh of 2,197 wavevectors, except in the three lowest branches, which our own script summed over 6,000 distinct ones that crowd towards Γ. There the three- and four-phonon rates are interpolated, with the three-phonon ones near Γ calculated on meshes two and four times as fine. For longer waves than were calculated, both are taken to fall as the square of the frequency. What the full solution of the Boltzmann equation adds to the relaxation times' result was taken from a mesh of 125 wavevectors, and the tunnelling between branches was added."], "known_error": "This method missed our pass mark against measurements at 300 K. For 11 impurities that give few free carriers, r²SCAN's added thermal resistivity is typically off by a factor of 1.6, either way, where the mark was 1.5. The worst three are off by 2.5 to 3, and the conductivity itself typically by 22%. Of 21 pairs of their samples that differ clearly, 15 are in the right order. A twelfth impurity gave no result. No oxide is in that check. It's much worse for dopants that give free carriers. For five in Si, 3C-SiC and GaN, the measured added resistivity is typically four times r²SCAN's, and can be far more, probably because the carriers' own scattering is left out. So these values aren't those of a crystal with that many free carriers. The change in the force constants is cut off beyond the nearest atoms, in every method alike. Against r²SCAN's own forces for a frozen sound wave, on ten dopants, that put the bonds' part of the scattering off by about 10% in the middle of the acoustic band, and by a typical factor of 1.5 (2.7 at worst) at the lowest frequencies tested, either way. Against published calculations of 12 defects, r²SCAN's added resistivity is within 40% for nine. For three shallow dopants it's about two to four times smaller than theirs, which we haven't explained."}, "results": {"r²SCAN": {"mean_conductivity_at_300_K_without_free_carriers_W_per_m_K": {"pure": 13.1, "1e17 per cm³": 13.1, "1e18 per cm³": 13.0, "1e19 per cm³": 12.7, "1e20 per cm³": 10.4, "1e21 per cm³": 5.36}, "defects_per_cm3_that_lower_it_by": {"a tenth": 4e+19, "half": 5.8e+20}, "with_1e20_defects_per_cm3": {"fall_at_300_K_percent": 20, "added_thermal_resistivity_at_300_K_m_K_per_kW": 20, "conductivity_at_300_K_with_part_of_the_scattering_W_per_m_K": {"the change of mass alone": 12.2, "the change of the bonds alone": 9.72}, "other_conductivities_W_per_m_K": {"along a, at 300 K": {"pure": 13.1, "with_defects": 10.3}, "along b, at 300 K": {"pure": 14.9, "with_defects": 11.9}, "across a and b, at 300 K": {"pure": 11.2, "with_defects": 9.0}, "at 200 K": {"pure": 21.7, "with_defects": 15.0}, "at 400 K": {"pure": 9.51, "with_defects": 8.1}, "at 600 K": {"pure": 6.32, "with_defects": 5.73}, "with boundaries that limit free paths to 20 nm, at 300 K": {"pure": 5.41, "with_defects": 4.53}, "with boundaries that limit free paths to 100 nm, at 300 K": {"pure": 8.42, "with_defects": 6.64}, "with boundaries that limit free paths to 1000 nm, at 300 K": {"pure": 11.4, "with_defects": 8.86}}, "below_which_half_of_the_heat_is_carried_by_relaxation_times_at_300_K": {"frequency_THz": {"pure": 2.3}, "free_path_nm": {"pure": 41}}, "mean_scattering_rates_of_phonons_at_300_K_per_ns": {"1.5 THz": {"by_the_defects": 6.4, "by_their_mass_alone": 0.76, "by_their_bonds_alone": 7.7, "in_the_pure_crystal": 40}, "2 THz": {"by_the_defects": 20, "by_their_mass_alone": 2.3, "by_their_bonds_alone": 46, "in_the_pure_crystal": 61}, "3 THz": {"by_the_defects": 70, "by_their_mass_alone": 13, "by_their_bonds_alone": 110, "in_the_pure_crystal": 120}, "4 THz": {"by_the_defects": 88, "by_their_mass_alone": 38, "by_their_bonds_alone": 86, "in_the_pure_crystal": 180}, "6 THz": {"by_the_defects": 110, "by_their_mass_alone": 52, "by_their_bonds_alone": 110, "in_the_pure_crystal": 330}, "8 THz": {"by_the_defects": 120, "by_their_mass_alone": 18, "by_their_bonds_alone": 100, "in_the_pure_crystal": 670}}}, "lowest_resonance": {"frequency_THz": 4.4}, "the_guest's_neighbours": [{"to": "2 O", "distance_Å": 2.19, "stretching_constant_eV_per_Å2": 2.9}, {"to": "1 O", "distance_Å": 2.26, "stretching_constant_eV_per_Å2": 1.8}, {"to": "2 O", "distance_Å": 2.33, "stretching_constant_eV_per_Å2": 0.8}, {"to": "1 O", "distance_Å": 2.38, "stretching_constant_eV_per_Å2": 0.6}, {"to": "1 O", "distance_Å": 2.42, "stretching_constant_eV_per_Å2": 0.2}], "Hf's_neighbours_in_the_pure_crystal": [{"to": "1 O", "distance_Å": 2.03, "stretching_constant_eV_per_Å2": 7.6}, {"to": "1 O", "distance_Å": 2.04, "stretching_constant_eV_per_Å2": 6.7}, {"to": "2 O", "distance_Å": 2.13, "stretching_constant_eV_per_Å2": 4.0}, {"to": "1 O", "distance_Å": 2.15, "stretching_constant_eV_per_Å2": 3.6}, {"to": "1 O", "distance_Å": 2.22, "stretching_constant_eV_per_Å2": 0.2}, {"to": "1 O", "distance_Å": 2.24, "stretching_constant_eV_per_Å2": 1.1}], "principal_stiffnesses_against_moving_that_atom_alone_eV_per_Å2": {"Na": [5.6, 7.2, 8.0], "Hf in the pure crystal": [23.6, 24.7, 25.1]}}, "HSE06": {"mean_conductivity_at_300_K_without_free_carriers_W_per_m_K": {"pure": 13.0, "1e17 per cm³": 13.0, "1e18 per cm³": 13.0, "1e19 per cm³": 12.7, "1e20 per cm³": 10.4, "1e21 per cm³": 5.38}, "defects_per_cm3_that_lower_it_by": {"a tenth": 4e+19, "half": 5.9e+20}, "with_1e20_defects_per_cm3": {"fall_at_300_K_percent": 20, "added_thermal_resistivity_at_300_K_m_K_per_kW": 19, "conductivity_at_300_K_with_part_of_the_scattering_W_per_m_K": {"the change of mass alone": 12.2, "the change of the bonds alone": 9.65}, "other_conductivities_W_per_m_K": {"along a, at 300 K": {"pure": 13.2, "with_defects": 10.4}, "along b, at 300 K": {"pure": 14.6, "with_defects": 11.7}, "across a and b, at 300 K": {"pure": 11.4, "with_defects": 9.13}, "at 200 K": {"pure": 21.7, "with_defects": 15.0}, "at 400 K": {"pure": 9.49, "with_defects": 8.09}, "at 600 K": {"pure": 6.31, "with_defects": 5.73}, "with boundaries that limit free paths to 20 nm, at 300 K": {"pure": 5.4, "with_defects": 4.53}, "with boundaries that limit free paths to 100 nm, at 300 K": {"pure": 8.4, "with_defects": 6.64}, "with boundaries that limit free paths to 1000 nm, at 300 K": {"pure": 11.3, "with_defects": 8.86}}, "below_which_half_of_the_heat_is_carried_by_relaxation_times_at_300_K": {"frequency_THz": {"pure": 2.3}, "free_path_nm": {"pure": 41}}, "mean_scattering_rates_of_phonons_at_300_K_per_ns": {"1.5 THz": {"by_the_defects": 6.2, "by_their_mass_alone": 0.74, "by_their_bonds_alone": 7.6, "in_the_pure_crystal": 40}, "2 THz": {"by_the_defects": 19, "by_their_mass_alone": 2.2, "by_their_bonds_alone": 53, "in_the_pure_crystal": 61}, "3 THz": {"by_the_defects": 69, "by_their_mass_alone": 13, "by_their_bonds_alone": 110, "in_the_pure_crystal": 120}, "4 THz": {"by_the_defects": 88, "by_their_mass_alone": 37, "by_their_bonds_alone": 87, "in_the_pure_crystal": 190}, "6 THz": {"by_the_defects": 110, "by_their_mass_alone": 51, "by_their_bonds_alone": 120, "in_the_pure_crystal": 330}, "8 THz": {"by_the_defects": 130, "by_their_mass_alone": 19, "by_their_bonds_alone": 110, "in_the_pure_crystal": 670}}}, "lowest_resonance": {"frequency_THz": 4.3}, "the_guest's_neighbours": [{"to": "1 O", "distance_Å": 2.17, "stretching_constant_eV_per_Å2": 3.0}, {"to": "1 O", "distance_Å": 2.19, "stretching_constant_eV_per_Å2": 2.6}, {"to": "1 O", "distance_Å": 2.25, "stretching_constant_eV_per_Å2": 1.8}, {"to": "2 O", "distance_Å": 2.33, "stretching_constant_eV_per_Å2": 0.8}, {"to": "1 O", "distance_Å": 2.37, "stretching_constant_eV_per_Å2": 0.6}, {"to": "1 O", "distance_Å": 2.43, "stretching_constant_eV_per_Å2": 0.1}], "Hf's_neighbours_in_the_pure_crystal": [{"to": "1 O", "distance_Å": 2.03, "stretching_constant_eV_per_Å2": 7.2}, {"to": "1 O", "distance_Å": 2.04, "stretching_constant_eV_per_Å2": 6.5}, {"to": "2 O", "distance_Å": 2.12, "stretching_constant_eV_per_Å2": 4.0}, {"to": "1 O", "distance_Å": 2.15, "stretching_constant_eV_per_Å2": 3.6}, {"to": "1 O", "distance_Å": 2.22, "stretching_constant_eV_per_Å2": -0.2}, {"to": "1 O", "distance_Å": 2.23, "stretching_constant_eV_per_Å2": 1.0}], "principal_stiffnesses_against_moving_that_atom_alone_eV_per_Å2": {"Na": [5.3, 7.0, 7.7], "Hf in the pure crystal": [24.0, 25.2, 25.5]}}, "PBEsol": {"mean_conductivity_at_300_K_without_free_carriers_W_per_m_K": {"pure": 13.2, "1e17 per cm³": 13.2, "1e18 per cm³": 13.2, "1e19 per cm³": 12.8, "1e20 per cm³": 10.3, "1e21 per cm³": 5.22}, "defects_per_cm3_that_lower_it_by": {"a tenth": 3.6e+19, "half": 5.2e+20}, "with_1e20_defects_per_cm3": {"fall_at_300_K_percent": 22, "added_thermal_resistivity_at_300_K_m_K_per_kW": 21, "conductivity_at_300_K_with_part_of_the_scattering_W_per_m_K": {"the change of mass alone": 12.4, "the change of the bonds alone": 9.6}, "other_conductivities_W_per_m_K": {"along a, at 300 K": {"pure": 13.0, "with_defects": 10.1}, "along b, at 300 K": {"pure": 15.4, "with_defects": 12.1}, "across a and b, at 300 K": {"pure": 11.3, "with_defects": 8.86}, "at 200 K": {"pure": 22.2, "with_defects": 15.0}, "at 400 K": {"pure": 9.56, "with_defects": 8.03}, "at 600 K": {"pure": 6.33, "with_defects": 5.69}, "with boundaries that limit free paths to 20 nm, at 300 K": {"pure": 5.37, "with_defects": 4.45}, "with boundaries that limit free paths to 100 nm, at 300 K": {"pure": 8.44, "with_defects": 6.54}, "with boundaries that limit free paths to 1000 nm, at 300 K": {"pure": 11.4, "with_defects": 8.74}}, "below_which_half_of_the_heat_is_carried_by_relaxation_times_at_300_K": {"frequency_THz": {"pure": 2.3}, "free_path_nm": {"pure": 42}}, "mean_scattering_rates_of_phonons_at_300_K_per_ns": {"1.5 THz": {"by_the_defects": 7.7, "by_their_mass_alone": 0.8, "by_their_bonds_alone": 9.8, "in_the_pure_crystal": 40}, "2 THz": {"by_the_defects": 24, "by_their_mass_alone": 2.4, "by_their_bonds_alone": 67, "in_the_pure_crystal": 60}, "3 THz": {"by_the_defects": 74, "by_their_mass_alone": 13, "by_their_bonds_alone": 120, "in_the_pure_crystal": 120}, "4 THz": {"by_the_defects": 90, "by_their_mass_alone": 38, "by_their_bonds_alone": 87, "in_the_pure_crystal": 180}, "6 THz": {"by_the_defects": 120, "by_their_mass_alone": 51, "by_their_bonds_alone": 110, "in_the_pure_crystal": 320}, "8 THz": {"by_the_defects": 130, "by_their_mass_alone": 18, "by_their_bonds_alone": 100, "in_the_pure_crystal": 670}}}, "lowest_resonance": {"frequency_THz": 4.3}, "the_guest's_neighbours": [{"to": "1 O", "distance_Å": 2.17, "stretching_constant_eV_per_Å2": 3.0}, {"to": "1 O", "distance_Å": 2.19, "stretching_constant_eV_per_Å2": 2.6}, {"to": "1 O", "distance_Å": 2.25, "stretching_constant_eV_per_Å2": 1.9}, {"to": "2 O", "distance_Å": 2.33, "stretching_constant_eV_per_Å2": 0.9}, {"to": "1 O", "distance_Å": 2.36, "stretching_constant_eV_per_Å2": 0.6}, {"to": "1 O", "distance_Å": 2.41, "stretching_constant_eV_per_Å2": 0.3}], "Hf's_neighbours_in_the_pure_crystal": [{"to": "1 O", "distance_Å": 2.03, "stretching_constant_eV_per_Å2": 7.2}, {"to": "1 O", "distance_Å": 2.04, "stretching_constant_eV_per_Å2": 6.7}, {"to": "2 O", "distance_Å": 2.13, "stretching_constant_eV_per_Å2": 4.1}, {"to": "1 O", "distance_Å": 2.15, "stretching_constant_eV_per_Å2": 3.5}, {"to": "1 O", "distance_Å": 2.22, "stretching_constant_eV_per_Å2": 0.3}, {"to": "1 O", "distance_Å": 2.22, "stretching_constant_eV_per_Å2": 1.7}], "principal_stiffnesses_against_moving_that_atom_alone_eV_per_Å2": {"Na": [5.2, 6.8, 7.5], "Hf in the pure crystal": [23.0, 24.4, 24.5]}}}, "agreement": "At 300 K, 1e20 of these defects per cm³ lower the mean conductivity by 20% in r²SCAN, 20% in HSE06 and 22% in PBEsol. So the methods agree closely on the added resistivity, whose largest value is 1.08 times the smallest. Beside that of the Hf that it replaces, the guest's mean stiffness is 72% lower in r²SCAN, 73% lower in HSE06 and 73% lower in PBEsol. In every method the change of the bonds alone scatters more than that of mass. The lowest resonance is at 4.4 THz in r²SCAN, 4.3 THz in HSE06 and 4.3 THz in PBEsol.", "structure": {"host": {"cell_in_Å": {"r²SCAN": {"a": 5.09, "b": 5.158, "c": 5.266, "β": 99.473}, "HSE06": {"a": 5.091, "b": 5.147, "c": 5.263, "β": 99.523}, "PBEsol": {"a": 5.075, "b": 5.156, "c": 5.243, "β": 99.625}}, "sites_in_r²SCAN": [["Hf", "4e", 0.2237, 0.0417, 0.2922], ["O", "4e", 0.0523, 0.7422, 0.5209], ["O", "4e", 0.4295, 0.1655, 0.6568]], "starting_structure": "a measured one from the Crystallography Open Database"}, "the_guest's_place_in_r²SCAN_as_fractions_of_the_cell": [0.219, 0.031, 0.292], "nearby_atoms_in_r²SCAN_in_Å_from_the_guest_with_x_along_a_and_y_in_the_plane_of_a_and_b": [["Na", 0.0, 0.0, 0.0], ["O", 1.9, -1.04, 0.29], ["O", 1.18, 1.71, -0.71], ["O", -0.69, -1.51, -1.53], ["O", 0.76, 0.69, 2.1], ["O", -1.16, -1.6, 1.24], ["O", -1.69, 1.26, 1.09], ["O", -1.22, 1.18, -1.73], ["Hf", 2.4, -0.37, 2.11], ["Hf", -2.16, -2.49, -0.44], ["Hf", -2.57, -0.36, 2.13], ["Hf", -2.13, 2.57, -0.42], ["Hf", 0.46, 2.17, -2.53], ["Hf", -0.42, 2.17, 2.58]]}, "notes": {"on all the methods": ["These values are for this defect alone, spread at random, with no clusters or precipitates. The higher concentrations may be far more than the crystal can dissolve.", "A charged defect comes with free carriers or with other defects that balance its charge, and their own scattering is left out, as is any heat that carriers conduct. For a shallow dopant, the free carriers can scatter more than the dopant does.", "The charge's pull on the ions is included only within the supercell. In 16 tests in r²SCAN, carrying it on to 11 Å by Coulomb's law typically raised the added resistivity by about 10% (from −4 to +21%), so it's probably a little low here, unless other charges screen that pull. The rates at the lowest frequencies typically rose by half, and at most nearly threefold, while some others fell. In 56 more tests it moved the lowest resonance by over 10% in about a tenth, and at most by a factor of two.", "Spin–orbit coupling is left out.", "In r²SCAN, the added resistivity at 1e20 per cm³ changes by 0.8% without the finest mesh of wavevectors, by relaxation times, and by 12% if the second neighbours' own force constants come from the strain alone.", "One of the pure crystal's shear moduli can be found from its long waves in two ways, which elasticity requires to agree. As speeds of sound, they differ by 9% in r²SCAN, probably from errors in the supercell's most distant force constants. ", "The fit of r²SCAN's third-order constants leaves 9.4% of the cubic forces unexplained, against 3 to 6% in most of our crystals, so the pure crystal's scattering is less sure.", "The pure crystal's own force constants and scattering rates were calculated once beforehand, in 731 core-hours, which the runs below leave out.", "VASP prints its BRMIX warning once in a charged cell's first, rough run, since that starts from neutral atoms' density. That one is harmless."]}, "run_times": ["r²SCAN relaxation in VASP (72 atoms): 992 s on 16 vCPUs (Intel Xeon).", "r²SCAN force constants in VASP, 3 runs (72 atoms): 1,460 to 1,992 s each on 16 vCPUs (Intel Xeon).", "the change in the force constants, and the supercell's stability, 4 runs: 2 s each on 4 vCPUs (AMD EPYC, Intel Xeon).", "r²SCAN relaxation in VASP, 2 runs (144 atoms): 810 to 2,853 s each on 32 vCPUs (AMD EPYC, Intel Xeon).", "r²SCAN force constants in VASP, 4 runs (144 atoms): 1,558 to 2,656 s each on 32 vCPUs (AMD EPYC, Intel Xeon).", "the T-matrix, and the Boltzmann equation in phono3py, 3 runs: 142 to 283 s each on 16 vCPUs (AMD EPYC).", "the scattering's phase shifts, for any resonances, 3 runs: 47 to 58 s each on 16 vCPUs (AMD EPYC).", "HSE06 relaxation in VASP (72 atoms): 1,522 s on 16 vCPUs (AMD EPYC).", "HSE06 force constants in VASP, 8 runs (72 atoms): 2,103 to 3,189 s each on 16 vCPUs (AMD EPYC).", "PBEsol relaxation in VASP (72 atoms): 140 s on 16 vCPUs (AMD EPYC).", "PBEsol force constants in VASP (72 atoms): 1,610 s on 16 vCPUs (AMD EPYC)."]}